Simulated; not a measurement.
{"formula": "PrTbH2Br4", "space_group": "P-6m2", "property": "relaxed structure and formation energy", "method": {"name": "r²SCAN+rVV10", "program": "our DFT code", "known_error": "On layered crystals in our tests, it missed measured formation enthalpies by 0.08 eV per atom and volumes by 1.9% on average. Its competing phases and elements may have used any of our builds. Put on one zero, their energies agreed within 0.13 meV per atom in nine of ten, but about one magnetic run in fifty ended in another state."}, "notes": ["A learned potential took the relaxation's first steps, and DFT finished it. No distortion of lower symmetry was looked for, except any that an order of spins or orbitals brings, so the crystal may be unstable against one.", "The hull is built from a list of measured and predicted phases of these elements, in the same method. Most of those were relaxed by a learned potential and then loosely by DFT, which in a few left the potential's cell as it was.", "The formation energy leaves out zero-point energy, which matters with so much hydrogen.", "A label such as H1 counts that element's sites, in the structure's order.", "Our list of phases has no other structure of this formula, so none was compared.", "Pr and Tb are calculated as trivalent, with their 4f electrons held in the core, so those moments and levels are left out. Their PAW files are pslibrary's, regenerated with an added f projector that was set by agreement with VASP.", "Holding 4f in the core leaves false steps in formation energy from one lanthanide to the next. The energy above the hull mostly cancels these steps. A frozen 4f shell overstates the lanthanides' contraction. In our r²SCAN tests against measured cells, insulators' volumes were typically 2% too large with Pr or Nd and 1 to 2% too small with Dy to Tm, against 0.5% too large with Y, La or Lu.", "The gap in r²SCAN+rVV10 is usually too narrow, but the 4f levels that are left out, above all Pr's and Tb's, can really lie inside a wide gap, and make the real one narrower still."], "structure": {"cell": {"a": 3.923, "c": 14.005}, "sites": [["Pr", "1a", 0, 0, 0], ["Tb", "1b", 0, 0, 0.5], ["H", "1c", "1/3", "2/3", 0], ["H", "1f", "2/3", "1/3", 0.5], ["Br", "2h", "1/3", "2/3", 0.3658], ["Br", "2i", "2/3", "1/3", 0.1423]], "relaxed_in": "r²SCAN+rVV10", "before_relaxation": {"source": "a calculated one from the Open Quantum Materials Database", "space_group": "P-6m2", "cell": {"a": 3.946, "c": 14.896}, "sites": [["Pr", "1a", 0, 0, 0], ["Tb", "1b", 0, 0, 0.5], ["H", "1c", "1/3", "2/3", 0], ["H", "1f", "2/3", "1/3", 0.5], ["Br", "2h", "1/3", "2/3", 0.3734], ["Br", "2i", "2/3", "1/3", 0.1335]]}}, "values": {"formation_energy_eV_per_atom": -1.759, "energy_above_hull_meV_per_atom": 10, "band_gap_eV": 3.87, "gap_is_direct": false, "least_direct_gap_eV": 3.94, "density_g_per_cm3": 5.53, "volume_Å3_per_atom": 23.33, "magnetic_order_without_4f_moments": "none", "dimensions_of_bonding": 2, "is_polar": false, "nearest_neighbours_Å": {"Pr–H": 2.26, "Tb–H": 2.26, "Tb–Br": 2.94, "Pr–Br": 3.02}, "neighbours": {"Pr": "3 H at 2.26 Å and 6 Br at 3.02 Å", "Tb": "3 H at 2.26 Å and 6 Br at 2.94 Å", "H1": "3 Pr at 2.26 Å", "H2": "3 Tb at 2.26 Å", "Br1": "3 Tb at 2.94 Å", "Br2": "3 Pr at 3.02 Å"}, "shortest_distances_of_other_pairs_Å": {"Pr–Pr": 3.92, "Tb–Tb": 3.92}, "lowest_mixture_of_other_formulas": [{"formula": "PrHBr2", "space_group": "P6_3/mmc", "share_of_atoms": 0.5, "formation_energy_eV_per_atom": -1.762, "structure_is_by_analogy": true}, {"formula": "TbHBr2", "space_group": "P6_3/mmc", "share_of_atoms": 0.5, "formation_energy_eV_per_atom": -1.776, "structure_is_by_analogy": true}], "energy_above_that_mixture_meV_per_atom": 10}, "notes_on_the_results": {"notes": ["Through its 3 H and 6 Br, Pr shares faces with 6 Pr. Through its 3 H and 6 Br, Tb shares faces with 6 Tb.", "The strongest bonds, judged by their lengths, form layers, and the shortest contact between those is Br–Br at 3.86 Å.", "The formation energy is relative to double hcp Pr, hcp Tb (taken without spin, though weak 5d moments would lower that metal by about 20 meV per atom in r²SCAN with 4f frozen), H₂ molecules and solid Br₂.", "No moments survive from a start with parallel spins.", "The band gap is indirect, from Γ to a point near k = (0.09, 0.09, 0). At their nearest, the two edges' k-points lie 0.29 Å⁻¹ apart. The least direct gap lies at a point near k = (0.06, 0, 0). Here k is in the reciprocal axes of the conventional cell."]}, "run_times": {"relaxation_and_ground_state": ["The learned potential PET-OMat, first guess at the structure, which DFT may not use (8 atoms): 9 s on 4 vCPUs (Intel Xeon).", "Our DFT code, r²SCAN+rVV10 single point (8 atoms, 72 k-points, spin-polarised): 28 s on 4 vCPUs (Intel Xeon).", "Our DFT code, r²SCAN+rVV10 relaxation, 2 runs (8 atoms, 72 k-points): 9 s (2 steps) and 29 s (7 steps) on 4 vCPUs (Intel Xeon).", "Our DFT code, r²SCAN+rVV10 relaxation (8 atoms, 300 k-points, 2 steps): 5 s on 16 vCPUs (Intel Xeon).", "Our DFT code, r²SCAN+rVV10 single point with band energies, 2 runs (8 atoms, 72 k-points): 9 s (bands at 21 k-points) and 18 s (bands at 57 k-points) on 4 vCPUs (Intel Xeon).", "Together these used 8.1 vCPU-minutes."]}}